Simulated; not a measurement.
{"formula": "Rb2MnFe(CN)6", "space_group": "R-3m", "property": "effective masses", "method": {"name": "r²SCAN without spin–orbit coupling or phonons, as the bare bands' conductivity masses, averaged over each edge's carriers at 300 K", "program": "The DFT code and BoltzTraP2 26.3.1"}, "notes": ["A carrier's mass is the harmonic mean over directions.", "The distance to the next band is the least at one k-point, among the states within 0.1 eV of the edge.", "The moments are held in their order, which a real crystal may have lost at 300 K. Another order, even of nearly the same energy, can halve or double a heavy mass.", "Values are capped at 50 mₑ. A heavier mass is only rough, and the interpolation's noise can make it far too light.", "The remaining notes are on the crystal's structure and ground state.", "r²SCAN can choose the wrong magnetic order, or give one to a crystal that really has none."], "caution": "Some of these results are doubtful; see the notes after them.", "values": {"electron_mass_mₑ": 7.7, "electron_masses_by_direction_mₑ": {"in the ab plane": 5.2, "along c": "over 50"}, "electron_density_of_states_mass_mₑ": 7.9, "effective_density_of_conduction_states_at_300_K_per_cm3": 5.6e+20, "distance_to_the_next_conduction_band_of_its_spin_eV": 0.02, "hole_mass_mₑ": "over 50", "hole_masses_by_direction_mₑ": {"in the ab plane": "over 50", "along c": "over 50"}, "hole_density_of_states_mass_mₑ": 31, "effective_density_of_valence_states_at_300_K_per_cm3": 4.4e+21, "distance_to_the_next_valence_band_of_its_spin_eV": 0.0}, "structure": {"cell": {"a": 7.451, "c": 17.841}, "sites": [["Rb", "6c", 0, 0, 0.2412], ["Mn", "3a", 0, 0, 0], ["Fe", "3b", 0, 0, 0.5], ["C", "18h", 0.1193, 0.8807, 0.5597], ["N", "18h", 0.1382, 0.8618, 0.0712]], "relaxed_in": "r²SCAN", "starting_structure": "a calculated one from the Materials Project"}, "ground_state": {"method": "r²SCAN", "program": "dft", "energy_above_hull_meV_per_atom": 40, "magnetic_order": "antiferromagnetic", "kind_of_order_is_decided_in_this_method": false}, "notes_on_the_results": {"notes": ["Electrons: 5.20 mₑ in the ab plane and 420 along c, with a harmonic mean of 7.75. Their density-of-states mass, with all bands and valleys, is 7.90 mₑ. At the edge's own wavevector, the next band of its spin lies 0.05 eV higher. Among the states within 0.1 eV of the edge, that vertical distance falls to about 0.02 eV.", "Holes: 240 mₑ in the ab plane and 7100 along c, with a harmonic mean of 360. Their density-of-states mass, with all bands and valleys, is 31.1 mₑ. At the edge's own wavevector, the next band of its spin lies 0.02 eV lower. Among the states within 0.1 eV of the edge, that vertical distance falls to zero.", "The magnetic cell is twice as large as the crystal's primitive cell. That folds the bands, so the next band can be the same one, brought from another wavevector.", "The remaining notes are on the crystal's structure and ground state.", "The crystal's relaxation began in space group Fm-3m with 16 atoms in the primitive cell, and didn't keep that symmetry.", "The magnetic order is undecided, since the lowest states are too close to rank with confidence. The spins lie 7.4 Å or more apart and hardly couple, so they would be paramagnetic at all but the lowest temperatures.", "Without a U, the gap in r²SCAN of a compound with moments on an open d shell can be several times too narrow."], "on_the_method": {"known_error": "We have no test on magnets or on bands as narrow as its electrons' and holes', whose masses depend strongly on the functional, and whose real carriers often hop as small polarons."}}, "run_times": {"this_property": ["r²SCAN single point with band energies, 5 runs (32 atoms, 108 k-points, spin-polarised): from 31 s (bands at 16 k-points) to 2.4 min (bands at 320 k-points) on 16 vCPUs (Intel Xeon), summing to 8.0 min.", "BoltzTraP2, band interpolation and Boltzmann transport (32 atoms, 10 bands, 176 irreducible k-points): 4 s on 4 vCPUs (AMD EPYC).", "Together these used 2.1 vCPU-hours."]}}